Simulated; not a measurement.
{"formula": "Pb4EuSb3O13", "space_group": "Cm", "property": "refractive index and optical absorption", "method": {"name": "r²SCAN by independent particles, moved to HSE06's gap, without excitons, local fields, phonons or spin–orbit coupling", "program": "dft", "known_error": "We have no test on magnets, and in our tests on 54 other crystals with direct gaps over 1.2 eV, it missed the refractive index measured below the gap by 3% on average."}, "notes": ["Spin–orbit coupling, which is left out, splits a partly filled f shell, and may change the gap and this spectrum markedly.", "The onsets share the error of HSE06's gap. We have no test on trivalent europium, whose empty 4f level may set the gap, and in our tests on three chalcogenides of divalent europium, whose gaps start from 4f levels, HSE06 was 1 to 1.5 eV narrower than the measured gap.", "Coordinates of k are in the reciprocal axes of the conventional cell.", "The remaining notes are on the crystal's structure and ground state.", "r²SCAN puts Eu's filled 4f levels too high, which narrows the gap of a compound of divalent Eu or closes it, and its volume can be 5% too small. It also binds trivalent Eu too weakly, by about 0.6 eV for each Eu atom beyond its usual error, in our test against measurement.", "Beside the open 4f shell of trivalent Ce, Eu or Yb, the gap in r²SCAN usually opens at the 4f levels, and was 4 to 8 times too narrow in our tests on five oxides.", "r²SCAN can choose the wrong magnetic order, or give one to a crystal that really has none."], "caution": "Some of these results are doubtful; see the notes after them.", "structure": {"cell": {"a": 13.098, "b": 7.596, "c": 7.658, "beta": 125.01}, "sites": [["Pb", "2a", 0, 0, 0], ["Pb", "2a", 0.0162, 0, 0.5152], ["Pb", "4b", 0.256, 0.2547, 0.4794], ["Eu", "2a", 0.5079, 0, 0.499], ["Sb", "2a", 0.5061, 0, 0.9975], ["Sb", "4b", 0.2556, 0.2505, 0.9984], ["O", "2a", 0.1954, 0, 0.9585], ["O", "2a", 0.4252, 0, 0.6914], ["O", "2a", 0.5956, 0, 0.3104], ["O", "2a", 0.8141, 0, 0.0275], ["O", "2a", 0.8867, 0, 0.6356], ["O", "4b", 0.1229, 0.3051, 0.0445], ["O", "4b", 0.1404, 0.2748, 0.6912], ["O", "4b", 0.3677, 0.2276, 0.3099], ["O", "4b", 0.3929, 0.1964, 0.9626]], "relaxed_in": "r²SCAN", "starting_structure": "a guess, made by putting other elements into another crystal's structure, and relaxing or resizing it with learned potentials"}, "values": {"refractive_index_at_long_wavelengths": 2.06, "electronic_permittivity": 4.26, "refractive_index_at_589_nm": 2.12, "refractive_index_at_589_nm_by_polarisation": {"nearly perpendicular to the ab plane": 2.11, "along b": 2.11, "at 3° from a": 2.13}, "birefringence_at_long_wavelengths": 0.015, "birefringence_at_589_nm": 0.022, "abbe_number": null, "onset_of_direct_absorption_at_1_per_μm_eV": 2.92, "onset_above_band_gap_eV": 0.42, "onset_of_direct_absorption_at_10_per_μm_eV": 5.02, "direct_absorption_at_589_nm_per_μm": 0, "efficiency_of_an_ideal_solar_cell_0.5_μm_thick_by_direct_absorption_percent": 3.2}, "ground_state": {"method": "r²SCAN", "program": "dft", "energy_above_hull_meV_per_atom": 0, "magnetic_order": "ferromagnetic", "kind_of_order_is_decided_in_this_method": false}, "notes_on_the_results": {"notes": ["Every transition is moved up by 2.10 eV, which makes the least direct gap 2.86 eV, as in HSE06. The band gap in HSE06 is 2.50 eV, and without a phonon or the flip of a spin nothing is absorbed between the two.", "The transition across r²SCAN's least direct gap, at a point near k = (0.92, 0, −0.17), is forbidden or nearly so: its Kane energy 2|p|²/m is under 0.01 eV. No transition at that point up to 3.0 eV higher has a mean Kane energy of 1 eV.", "Some polarisation reaches 1 per μm at 2.90 eV, but from 3.25 to 3.45 eV none does, and only at 3.77 eV do they all. The first polarisation lies at 6° from a and the last nearly perpendicular to the ab plane, 79° apart. In between, the strongest absorption falls back to 0.49 per μm, at 3.42 eV.", "Up to 10 eV, the mean ε₂, smoothed by 0.1 eV, has peaks of 0.34 at 3.7 eV and 5.5 at 7.7 eV.", "The mean index rises by 0.0419 from 656 to 486 nm, for an Abbe number of 26.6, which doesn't count, since with the flip of a spin the crystal could absorb some of that light across its band gap.", "Sunlight (AM1.5G) offers 6.2 mA/cm² above the band gap of 2.50 eV, of which a film 500 nm thick on a mirror, with no reflection at its front, absorbs 1.6 by direct transitions. With only the radiative loss of a perfect absorber with that gap, a film's efficiency would be 3.2%. That is as uncertain as the absorption near the edge.", "The shift exceeds the gap that it corrects, so the strength of the absorption near the edge is uncertain. Where that absorption is strong, the index is uncertain too, even at long wavelengths. In a magnet one shift for all transitions is crude, and those within an ion's own shell, which colour many such crystals, are missing. With Pb, spin–orbit coupling could lower the edge by anything from almost nothing to about 1.2 eV, and no value from this spectrum is corrected for that. If p, d or f levels of Pb and Sb form a band edge, spin–orbit coupling mixes them, which can brighten a weak or forbidden transition, though not one that parity forbids, and can shrink the spread between polarisations. r²SCAN misplaces the f levels of Eu, so the transitions from or to them are unreliable.", "A weaker band lies below the main absorption, and the onset at 1 per μm may be either's.", "The remaining notes are on the crystal's structure and ground state.", "The crystal's relaxation began in space group R3m with 21 atoms in the primitive cell, and didn't keep that symmetry.", "Its Eu has a moment of about 6 μB, which marks it as trivalent, or nearly so. The real trivalent ion has no moment in its ground state, since its orbital moment, which is left out here, cancels its spin. r²SCAN also puts its one empty majority-spin 4f level at or just above the Fermi level, which closes any real gap or makes it far too narrow.", "The magnetic order is undecided, since the lowest states are too close to rank with confidence. The spins lie 7.6 Å or more apart and hardly couple, so they would be paramagnetic at all but the lowest temperatures."]}, "run_times": {"this_property": ["HSE06 single point with band energies (21 atoms, 3×3×3 k-mesh, bands at 7 k-points, spin-polarised): 2.3 min on 16 vCPUs (Intel Xeon).", "r²SCAN single point with independent-particle optics (21 atoms, 5×5×5 k-mesh, 179 bands, k·p interpolation between the k-points, spin-polarised): 85 s on 16 vCPUs (AMD EPYC).", "r²SCAN single point with independent-particle optics (21 atoms, 5×5×5 k-mesh, 1 k-point for the optics, 40 empty bands, spin-polarised): 90 s on 16 vCPUs (AMD EPYC).", "Together these used 83 vCPU-minutes."]}}